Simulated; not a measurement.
{"formula": "Sr2MgZn3", "space_group": "Fmmm", "property": "optical response and colour of a metal", "method": {"name": "r²SCAN", "program": "dft", "known_error": "In our tests on 21 metals, its reflectance near 633 nm missed the measured one by 4 percentage points in the median, but by 19 to 28 in copper, TiN and AuAl₂, and in an earlier test by 38 in VN."}, "notes": ["The spectrum is that of independent particles, without local fields or spin–orbit coupling. The free electrons' damping isn't calculated, but taken as 0.1 eV. The transitions between bands are smeared by 0.1 eV, and their lifetimes, which would smooth peaks and dips, are left out.", "A reflectance is a flat surface's at normal incidence, and the colour is that of its mirror reflection in daylight. They and ε are means over polarisations. The film is free-standing and has that mean ε, and the sunlight is AM1.5G. The sphere is far smaller than the wavelength, and a value for a range is a mean over photon energy.", "The lowest plasmon is taken as the first energy at which ε₁ rises through zero with an ε₂ under 2, or under 5 if that zero is sharp. The strongest peak of energy loss can lie far higher. Over 8 eV ε₁ often grazes zero, so the plasmon can be many eV wide, and another zero could have counted. Its energy hasn't been tested against measurement."], "structure": {"cell": {"a": 8.655, "b": 9.333, "c": 16.123}, "sites": [["Sr", "8f", 0.25, 0.25, 0.25], ["Sr", "8g", 0.2481, 0, 0], ["Mg", "8i", 0, 0, 0.3333], ["Zn", "8i", 0, 0, 0.1604], ["Zn", "16m", 0, 0.2404, 0.0803]], "relaxed_in": "r²SCAN", "starting_structure": "a calculated one from the Alexandria database"}, "values": {"unscreened_plasma_energy_of_free_electrons_eV": 4.69, "least_unscreened_plasma_energy_over_polarisations_eV": 4.31, "polarisation_of_plasmon_and_onset": "along c", "lowest_plasmon_eV": 10.03, "interband_onset_eV": null, "reflectance_percent": {"450 nm": 56, "550 nm": 66, "633 nm": 68, "650 nm": 67}, "permittivity_at_633_nm": {"ε1": -9.6, "ε2": 6.0}, "interband_ε2": {"0.5 eV": 48, "0.75 eV": 21, "1 eV": 21, "1.25 eV": 17, "1.5 eV": 10, "2 eV": 5.5, "3 eV": 4.4, "5 eV": 2.8}, "plasmonic_quality_−ε1/ε2_at_633_nm": 1.6, "colour_CIELAB": {"L*": 85, "a*": -2, "b*": 9, "C*": 9}, "sunlight_absorbed_by_an_opaque_piece_percent": 27, "daylight_through_a_10_nm_film_percent": 53, "width_of_hyperbolic_range_eV": 0.0, "absorption_of_a_small_sphere_in_water_um2_per_um3": {"400 to 700 nm": 41, "700 to 1350 nm": 6.6}, "mean_interband_ε2_from_800_to_2500_nm": 21}, "ground_state": {"method": "r²SCAN", "program": "dft", "energy_above_hull_meV_per_atom": 58, "magnetic_order": "none"}, "notes_on_the_results": {"notes": ["The free electrons' plasma energy is 4.69 eV (4.3 along a, 4.8 along b and 4.9 along c). The plasmon is given for light polarised along c, where the crystal conducts best. With the transitions between bands, the lowest plasmon lies at 10.03 eV, where that polarisation's ε₁ rises through zero and ε₂, with the free electrons' part, is 0.47.", "For light polarised along c, the ε₂ of the transitions between bands is already over 1 at 0.3 eV, the lowest energy that is looked at, so no onset is given. A clear window, in which it stays under 1 just above the plasmon, is looked for only where the plasmon lies under 5 eV.", "At 633 nm, by axis, ε is −0.74 + 6.3i along a, −14 + 5.6i along b and −14 + 6.2i along c. Depending on the polarisation, it reflects 37% along a, 83% along b and 82% along c, a contrast of 46 points.", "The absorption of a small sphere of it in water has no strong, clear peak between 0.5 and 5 eV, but rises to 109 μm² per μm³ by 5 eV. The sphere's plasmon needs ε₁ near −3.5 and a small ε₂.", "From 3.92 eV to 4.50 eV, ε₁ is negative for one polarisation and positive for another, and that is the widest of several such stretches. But to count as hyperbolic it has to be larger in size than ε₂ in both, and no such range is 0.05 eV wide. Within that stretch it comes nearest at 4.12 eV, where ε is 0.56 + 4.0i along a, −2.8 + 3.8i along b and −2.7 + 3.8i along c."]}, "run_times": {"this_property": ["r²SCAN single point with independent-particle optics (12 atoms, 192 k-points, 48-point k-mesh for the optics, 177 bands, k·p interpolation between the k-points): 4.9 min on 4 vCPUs (Intel Xeon)."]}}